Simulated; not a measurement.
{"formula": "Ca2Pt2Zn15", "space_group": "R-3m", "property": "optical response and colour of a metal", "method": {"name": "r²SCAN", "program": "dft", "known_error": "In our tests on 21 metals, its reflectance near 633 nm missed the measured one by 4 percentage points in the median, but by 19 to 28 in copper, TiN and AuAl₂, and in an earlier test by 38 in VN."}, "notes": ["The spectrum is that of independent particles, without local fields or spin–orbit coupling. The free electrons' damping isn't calculated, but taken as 0.1 eV. The transitions between bands are smeared by 0.1 eV, and their lifetimes, which would smooth peaks and dips, are left out.", "A reflectance is a flat surface's at normal incidence, and the colour is that of its mirror reflection in daylight. They and ε are means over polarisations. The film is free-standing and has that mean ε, and the sunlight is AM1.5G. The sphere is far smaller than the wavelength, and a value for a range is a mean over photon energy.", "The lowest plasmon is taken as the first energy at which ε₁ rises through zero with an ε₂ under 2, or under 5 if that zero is sharp. The strongest peak of energy loss can lie far higher. Over 8 eV ε₁ often grazes zero, so the plasmon can be many eV wide, and another zero could have counted. Its energy hasn't been tested against measurement."], "values": {"unscreened_plasma_energy_of_free_electrons_eV": 4.14, "least_unscreened_plasma_energy_over_polarisations_eV": 3.77, "polarisation_of_plasmon_and_onset": "along c", "lowest_plasmon_eV": 11.92, "interband_onset_eV": null, "reflectance_percent": {"450 nm": 63, "550 nm": 67, "633 nm": 74, "650 nm": 75}, "permittivity_at_633_nm": {"ε1": -16, "ε2": 16}, "interband_ε2": {"0.5 eV": 165, "0.75 eV": 103, "1 eV": 67, "1.25 eV": 43, "1.5 eV": 27, "2 eV": 15, "3 eV": 11, "5 eV": 5.4}, "plasmonic_quality_−ε1/ε2_at_633_nm": 1.0, "colour_CIELAB": {"L*": 86, "a*": 2, "b*": 4, "C*": 5}, "sunlight_absorbed_by_an_opaque_piece_percent": 26, "daylight_through_a_10_nm_film_percent": 25, "width_of_hyperbolic_range_eV": 0.0, "absorption_of_a_small_sphere_in_water_um2_per_um3": {"400 to 700 nm": 16, "700 to 1350 nm": 2.5}, "mean_interband_ε2_from_800_to_2500_nm": 75}, "structure": {"cell": {"a": 8.951, "c": 12.975}, "sites": [["Ca", "6c", 0, 0, 0.3385], ["Pt", "6c", 0, 0, 0.1105], ["Zn", "9d", 0.5, 0, 0.5], ["Zn", "18f", 0.2867, 0, 0], ["Zn", "18h", 0.1659, 0.8341, 0.486]], "relaxed_in": "r²SCAN", "starting_structure": "a calculated one from the Alexandria database"}, "ground_state": {"method": "r²SCAN", "program": "dft", "energy_above_hull_meV_per_atom": 41, "magnetic_order": "none"}, "notes_on_the_results": {"notes": ["The free electrons' plasma energy is 4.14 eV (3.8 across c and 4.8 along c). The plasmon is given for light polarised along c, where the crystal conducts best. With the transitions between bands, the lowest plasmon lies at 11.92 eV, where that polarisation's ε₁ rises through zero and ε₂, with the free electrons' part, is 1.0.", "For light polarised along c, the ε₂ of the transitions between bands is already over 1 at 0.3 eV, the lowest energy that is looked at, so no onset is given. A clear window, in which it stays under 1 just above the plasmon, is looked for only where the plasmon lies under 5 eV.", "At 633 nm, depending on the polarisation, it reflects 72% across c and 79% along c, a contrast of 7 points.", "The absorption of a small sphere of it in water has no strong, clear peak between 0.5 and 5 eV, but rises to 102 μm² per μm³ by 5 eV. The sphere's plasmon needs ε₁ near −3.5 and a small ε₂."]}, "run_times": {"this_property": ["r²SCAN single point with independent-particle optics (19 atoms, 200 k-points, 231 bands, k·p interpolation between the k-points): 5.6 min on 4 vCPUs (Intel Xeon)."]}}